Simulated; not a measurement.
{"film": "amorphous Ge₂As₃Se₅", "guest": "Co", "charge": "+1", "method": "Plane-wave PAW DFT in our DFT code, at Γ, in fixed periodic cells with one added atom of the guest. Many starts were proposed by a learned potential, and r²SCAN found every structure here, with a cutoff of 330 eV, coarse grids and a held total spin. Energies are single points at those structures, with a free spin and the program's search for lower electronic states, in r²SCAN, r²SCAN+rVV10 and PBEsol at 570 eV, and in HSE06 and DD-PBE0 at 510 eV. (The cutoffs are smooth, and the program's warnings quote their upper ends, 10% higher.) Another method may prefer another site, spin or path than r²SCAN's. DD-PBE0 is PBE0 with 1/ε∞ of exact exchange, here 0.14. A full shell with a wide gap was tested for a magnetic state only in r²SCAN. There is no spin–orbit coupling, and no thermal or zero-point term. A cell's highest filled and lowest empty Kohn–Sham levels are given where they lie at the guest, shifted for its images, which can put them outside the gap.", "cells": "The film is modelled by 6 periodic cells, with no surface, which were chosen from 10 for a low energy and a wide gap. First a learned NEP potential quenched them from the melt at a median rate of about 0.5 K/ps under 0.3 GPa, and the learned PET-MAD-S 1.6 annealed those. r²SCAN, in an earlier build of our DFT code, then aged each by keeping whichever of over 100 local disturbances lowered it, and r²SCAN+rVV10 relaxed it to zero stress. This record uses 2 of them.", "check_against_measurements": "This film and charge haven't been checked. In the method's main check, which it missed, singly charged ions' barriers in SiO₂ and As₂Se₃ were about a quarter too low. Six looser comparisons were from 56% too low to 31% too high, and four disputed or doubtful measurements were missed by factors of 2 to 9.", "known_errors": "Cells' barriers scatter by a median 21% of their mean. A missed chain leaves a barrier too high, and a missed site too low. Searched twice as hard from another seed, 11 barriers under 2.8 eV moved by a mean of 7% (37% at worst). Higher ones are usually too high: 11 moved by a mean of 12% (39% at worst), mostly downwards. The RPA, at r²SCAN's structures, differed from 113 full shells' barriers by a mean of 4%, and VASP's r²SCAN from 14 barriers by 1%. In cells four times as large, 9 barriers at charge +1 moved by a mean of 1.4%, and 3 other saddles weren't found again. Real films have rarer and deeper traps, and other defects, than a few small cells do.", "film_alone": {"atoms_in_a_cell": {"As": 30, "Ge": 20, "Se": 50}, "density_g_per_cm3": 4.48, "r²SCAN_permittivity_at_Γ_as_a_median_of_three_cells": {"static": 9.21, "optical": 6.99}, "gap_at_Γ_eV": {"r²SCAN": 1.32, "r²SCAN+rVV10": 1.31, "PBEsol": 1.06, "HSE06": 1.78, "DD-PBE0": 1.85}, "flaws_summed_over_these_cells": {"As with 4 bonds": 1, "Ge with 3 bonds": 2, "Ge with 2 bonds": 2, "Se with 3 bonds": 3, "Se with 1 bonds": 2}}, "definitions": "A cell's barrier is the highest top on the lowest chain of hops found that takes the guest from its lowest site to a site at least 10 Å away, and counts from the lowest site. The search, in r²SCAN, pulled the guest from the low sites in many directions, ran elastic bands between some of them, converged the saddles that mattered, and relaxed to both sides of each. The other methods were run only at the first site and r²SCAN's one or two highest tops, so they can miss their own highest. It's that atom's own barrier, with no field and no other defect. The charge is the whole cell's, and the barrier has no correction for its images. The film's strain energy is that of its atoms as they stand, with the guest taken away, over the untouched film. Its lasting change compares the last site with the first, each emptied and relaxed. Two of the film's atoms count as bonded up to 0.33 Å over their covalent radii's sum, unless both are Si, Ge, B or P and they share two or more N, O or C neighbours. A bond is listed as broken or made only if their distance also changes by over 0.5 Å, and a metal's contacts with metals, Si or Ge aren't listed.", "this_charge's_mean_energy_over_the_stablest_at_mid-gap_eV": {"r²SCAN": 0.0, "HSE06": 0.0}, "mean_barrier_eV": {"r²SCAN": 1.17, "r²SCAN+rVV10": 1.17, "PBEsol": 1.26, "HSE06": 1.11, "DD-PBE0": 1.1}, "methods_spread_percent_of_r²SCAN's": 14, "methods_agree_on_the_cells'_order": true, "rates": {"about": "log₁₀ of the rate a second of such a move, from each method's mean barrier, with an assumed prefactor of 10¹³ a second, no field, and the film and the charge unchanged. An error of 0.2 eV is 1.5 powers of ten at 400 °C.", "100 °C": {"r²SCAN": -2.8, "r²SCAN+rVV10": -2.8, "PBEsol": -4.0, "HSE06": -2.0, "DD-PBE0": -1.9, "r²SCAN's_slowest_and_fastest_cells": [-5.2, -0.4]}, "400 °C": {"r²SCAN": 4.2, "r²SCAN+rVV10": 4.2, "PBEsol": 3.6, "HSE06": 4.7, "DD-PBE0": 4.8, "r²SCAN's_slowest_and_fastest_cells": [2.9, 5.6]}}, "by_cell": {"cell 1": {"search": "121 pulls and 7 bands met 115 sites and 14 converged saddles, in 9,616 force calls, of which the last 4,503 gained little or nothing.", "barrier_eV": {"r²SCAN": 0.99, "r²SCAN+rVV10": 0.99, "PBEsol": 0.93, "HSE06": 1.04, "DD-PBE0": 0.96}, "r²SCAN": {"lowest_site": {"film's_bonds_changed": {"broken": {"As–Se": 1, "Ge–Se": 1}, "made": {"As–Se": 1, "Ge–Se": 1}}, "neighbours_Å": "Ge 2.42, Se 2.46, Se 2.57, Se 2.59, Se 2.60, Se 2.76", "guest's_Bader_charge_e": 0.53, "cell's_moment_μB": 2.0, "guest's_Hirshfeld_moment_μB": 1.74, "highest_filled_level": {"over_the_film's_valence_edge_eV": 0.18, "share_on_the_guest": 0.25}, "film's_strain_energy_eV": 0.51, "atoms_within_3.6_Å_of_the_guest_xyz": "Ge 1.87 1.52 0.28; Se -2.17 -1.06 0.47; Se -0.46 0.68 2.44; Se 0.75 -0.98 -2.28; Se -1.19 1.98 -1.20; Se 1.46 -2.20 0.82; Ge -0.23 0.99 -3.17; Ge -1.16 -1.69 2.70"}, "highest_top": {"distance_from_the_lowest_site_Å": 5.9, "film's_bonds_changed_since_then": {"broken": {"As–Se": 2, "Ge–Se": 1}, "made": {"As–Se": 2, "Ge–Se": 1}}, "neighbours_Å": "As 2.27, As 2.30, Se 2.40, Se 2.53, Ge 2.86", "guest's_Bader_charge_e": 0.48, "cell's_moment_μB": 2.0, "guest's_Hirshfeld_moment_μB": 1.69, "film's_strain_energy_eV": 0.82, "atoms_within_3.6_Å_of_the_guest_xyz": "As 0.44 -1.83 -1.27; As 2.06 0.79 0.64; Se -1.20 -1.53 1.41; Se -1.34 2.09 0.45; Ge -2.72 0.13 0.88"}, "hops": [{"top_eV": 0.43, "top_is": "the highest point of a pull or a band, as no saddle converged", "neighbours_at_the_top_Å": "Se 2.35, Se 2.38, Se 2.44, Ge 2.48", "next_site_eV": 0.29, "neighbours_there_Å": "Ge 2.36, Se 2.36, Se 2.37, Se 2.52, Se 2.75", "guest_moves_Å": 1.4, "film's_largest_move_Å": 0.5}, {"top_eV": 0.88, "neighbours_at_the_top_Å": "Se 2.40, Se 2.41, Se 2.45, Se 2.51", "next_site_eV": 0.18, "neighbours_there_Å": "Se 2.40, Se 2.42, As 2.49, Se 2.53, Se 2.70", "guest_moves_Å": 3.1, "film's_largest_move_Å": 0.6, "lesser_sites_passed": 1}, {"top_eV": 0.86, "neighbours_at_the_top_Å": "Se 2.35, Se 2.35, As 2.62, Se 2.66", "next_site_eV": 0.24, "neighbours_there_Å": "As 2.39, As 2.52, Se 2.54, Se 2.54, Se 2.72", "guest_moves_Å": 3.0, "film's_largest_move_Å": 0.5, "lesser_sites_passed": 1}, {"top_eV": 0.99, "neighbours_at_the_top_Å": "As 2.27, As 2.30, Se 2.40, Se 2.53, Ge 2.86", "next_site_eV": 0.25, "neighbours_there_Å": "Se 2.43, Se 2.46, Se 2.46, Se 2.46", "guest_moves_Å": 4.3, "film's_largest_move_Å": 1.0, "lesser_sites_passed": 3}, {"top_eV": 0.92, "neighbours_at_the_top_Å": "As 2.35, Se 2.42, Se 2.44, Se 2.54, Se 2.96", "next_site_eV": 0.87, "neighbours_there_Å": "Se 2.31, As 2.36, Se 2.42, Se 2.58", "guest_moves_Å": 3.2, "film's_largest_move_Å": 0.8, "lesser_sites_passed": 3}], "film's_bonds_changed_at_the_end": {"broken": {"As–Se": 2, "Ge–Se": 1}, "made": {"As–Se": 1, "Ge–Se": 1}}, "lasting_change_in_the_film_eV": 0.0}}, "cell 2": {"search": "127 pulls and 8 bands met 87 sites and 14 converged saddles, in 7,890 force calls, of which the last 4,364 gained little or nothing.", "barrier_eV": {"r²SCAN": 1.35, "r²SCAN+rVV10": 1.36, "PBEsol": 1.58, "HSE06": 1.17, "DD-PBE0": 1.23}, "r²SCAN": {"lowest_site": {"film's_bonds_changed": "none", "neighbours_Å": "As 2.34, Se 2.40, Se 2.43, Se 2.50, Se 2.60, Ge 2.98", "guest's_Bader_charge_e": 0.54, "cell's_moment_μB": 2.0, "guest's_Hirshfeld_moment_μB": 1.71, "highest_filled_level": {"over_the_film's_valence_edge_eV": -0.28, "share_on_the_guest": 0.26}, "film's_strain_energy_eV": 0.27, "atoms_within_3.6_Å_of_the_guest_xyz": "As -1.34 -0.57 -1.84; Se -0.51 2.21 0.78; Se 1.27 -2.07 -0.12; Se -1.48 -1.30 1.55; Se 1.60 1.23 -1.65; Ge 1.69 1.50 1.95"}, "highest_top": {"distance_from_the_lowest_site_Å": 4.4, "film's_bonds_changed_since_then": "none", "neighbours_Å": "As 2.30, Se 2.38, Se 2.52, Se 3.03", "guest's_Bader_charge_e": 0.54, "cell's_moment_μB": 2.0, "guest's_Hirshfeld_moment_μB": 1.83, "highest_filled_level": {"over_the_film's_valence_edge_eV": -0.33, "share_on_the_guest": 0.61}, "film's_strain_energy_eV": 0.3, "atoms_within_3.6_Å_of_the_guest_xyz": "As 1.22 1.95 0.12; Se -0.48 -2.32 -0.20; Se 0.66 1.08 -2.18; Se -2.85 1.02 -0.07; Se 3.07 -0.87 0.11; Ge 2.32 -0.69 -2.12; As -1.60 -2.12 1.92; Se 0.61 -1.38 2.93; Ge 1.75 -2.82 1.00"}, "hops": [{"top_eV": 1.04, "neighbours_at_the_top_Å": "Se 2.32, As 2.35, Se 2.37, Se 2.40, As 2.89", "next_site_eV": 0.83, "neighbours_there_Å": "Se 2.38, As 2.40, Se 2.42, As 2.42, As 2.45, Se 2.51", "guest_moves_Å": 2.4, "film's_largest_move_Å": 0.4, "lesser_sites_passed": 1}, {"top_eV": 1.21, "neighbours_at_the_top_Å": "Se 2.31, Se 2.36, Se 2.39, As 2.75", "next_site_eV": 0.71, "neighbours_there_Å": "Ge 2.36, Se 2.42, Se 2.43, Se 2.48, Se 2.51", "guest_moves_Å": 1.7, "film's_largest_move_Å": 0.6}, {"top_eV": 1.35, "neighbours_at_the_top_Å": "As 2.30, Se 2.38, Se 2.52, Se 3.03", "next_site_eV": 0.81, "neighbours_there_Å": "As 2.34, Se 2.45, Se 2.46, As 2.48", "guest_moves_Å": 5.1, "film's_largest_move_Å": 0.4, "lesser_sites_passed": 3}, {"top_eV": 1.06, "neighbours_at_the_top_Å": "Se 2.44, As 2.45, Se 2.57, As 2.65, Se 2.95", "next_site_eV": 0.79, "neighbours_there_Å": "As 2.39, Se 2.40, Se 2.45, Se 2.49", "guest_moves_Å": 1.7, "film's_largest_move_Å": 0.4}, {"top_eV": 1.08, "neighbours_at_the_top_Å": "Se 2.37, Se 2.39, As 2.40, Se 2.60, Ge 2.71", "next_site_eV": 0.76, "neighbours_there_Å": "Ge 2.37, Se 2.44, Se 2.46, Se 2.51, Se 2.55, As 2.76", "guest_moves_Å": 2.4, "film's_largest_move_Å": 0.5, "lesser_sites_passed": 1}, {"top_eV": 0.99, "neighbours_at_the_top_Å": "Se 2.36, Se 2.38, Se 2.39", "next_site_eV": 0.81, "neighbours_there_Å": "Se 2.43, Se 2.44, Se 2.46, Se 2.48", "guest_moves_Å": 2.1, "film's_largest_move_Å": 0.4, "lesser_sites_passed": 1}], "film's_bonds_changed_at_the_end": "none", "lasting_change_in_the_film_eV": 0.0}}}, "doubts": ["Some of these results are doubtful; see the notes after them."], "notes_on_the_results": {"doubts": ["At the lowest site in cell 1, the guest binds to or undoes a flaw of the cell's own (Ge with 2 bonds, Ge with 3 bonds, Se with 3 bonds), which may hold some of the charge, and may be rarer in a real film.", "At the lowest site in cell 2, the guest binds to or undoes a flaw of the cell's own (Ge with 3 bonds), which may hold some of the charge, and may be rarer in a real film."]}, "run_times": ["further relaxations at one charge, in r²SCAN at the searches' cutoff, in our DFT code, 2 runs (101 atoms): 340 to 399 s each on one H100.", "a stretch of the search for hops, in r²SCAN at the searches' cutoff, in our DFT code, 2 runs (101 atoms): 2,612 to 3,626 s each on one H100.", "bands that could complete a lower chain, in r²SCAN at the searches' cutoff, in our DFT code, 2 runs (101 atoms): 59 to 279 s each on one H100.", "relaxations of the film with the guest taken out, in r²SCAN at the searches' cutoff, in our DFT code, 3 runs (100 atoms): 673 to 1,179 s each on 4 vCPUs (AMD EPYC 9755).", "single points in r²SCAN, with the search for lower states, in our DFT code, 7 runs (100 to 101 atoms): 175 to 3,292 s each on 8 vCPUs (AMD EPYC 9755).", "single points in r²SCAN, then r²SCAN+rVV10, then PBEsol, with the search for lower states, in our DFT code, 6 runs (101 atoms): 671 to 1,020 s each on 8 vCPUs (AMD EPYC 9755).", "single points in HSE06, then DD-PBE0, with the search for lower states, in our DFT code, 6 runs (101 atoms): 58 to 79 s each on one H100."]}